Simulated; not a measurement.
{"formula": "LiPa9O20", "space_group": "P-1", "property": "electric field gradients and quadrupole couplings", "method": {"name": "r²SCAN", "program": "dft", "known_error": "In our tests on 74 crystals, none a known magnet or with a U, 83 quadrupole couplings lay typically 10% from the measured ones, but small ones can be far off, and in four salts with nearly degenerate d orbitals Fe's Mössbauer splittings were mostly 1.6 to 3 times too large."}, "notes": ["The gradients are for atoms at rest. Vzz is the tensor's principal value of largest size. A coupling is the size of eQVzz/h, for the isotope's tabulated quadrupole moment Q (Stone, IAEA, INDC(NDS)-0833, 2021). A site's number counts its element's sites in the structure's order.", "Spin–orbit coupling is left out, which can move the gradients at and beside Pa. In our tests it moved some heavy elements' by next to nothing, and Bi's in Bi₂Se₃ by over half.", "The gradients are those of the magnetic state, whose order, uneven filling of the orbitals or slight distortion can give a site a gradient or an asymmetry that the structure's symmetry forbids. Where it makes a site's atoms differ, the largest is given. An NQR line leaves out the hyperfine field of that order, which would split it.", "The remaining notes are on the crystal's structure and ground state.", "Few compounds of Pa have been made, so a missing competing phase is likelier than usual.", "A partly filled 5f shell has several states in r²SCAN, and a calculation can end in one that is up to 0.1 eV per atom above the lowest, with another gap and another ranking of the magnetic orders.", "r²SCAN can give a metal moments that are too large, or that the real one lacks, and can choose the wrong order."], "caution": "Some of these results are doubtful; see the notes after them.", "values": {"sites": {"Li": {"Vzz_1e21_V_per_m2": 0.02}, "Pa1": {"Vzz_1e21_V_per_m2": null}, "Pa2": {"Vzz_1e21_V_per_m2": null}, "Pa3": {"Vzz_1e21_V_per_m2": null}, "Pa4": {"Vzz_1e21_V_per_m2": null}, "Pa5": {"Vzz_1e21_V_per_m2": null}, "O1": {"Vzz_1e21_V_per_m2": -0.22, "asymmetry": 0.17, "isotope": "17O", "quadrupole_coupling_size_MHz": 0.139, "highest_NQR_line_MHz": 0.041}, "O2": {"Vzz_1e21_V_per_m2": -0.19, "asymmetry": 0.9, "isotope": "17O", "quadrupole_coupling_size_MHz": 0.115, "highest_NQR_line_MHz": 0.031}, "O3": {"Vzz_1e21_V_per_m2": 0.43, "asymmetry": 0.43, "isotope": "17O", "quadrupole_coupling_size_MHz": 0.269, "highest_NQR_line_MHz": 0.078}, "O4": {"Vzz_1e21_V_per_m2": 0.56, "asymmetry": 0.99, "isotope": "17O", "quadrupole_coupling_size_MHz": 0.349, "highest_NQR_line_MHz": 0.092}, "O5": {"Vzz_1e21_V_per_m2": -0.59, "asymmetry": 0.59, "isotope": "17O", "quadrupole_coupling_size_MHz": 0.366, "highest_NQR_line_MHz": 0.104}, "O6": {"Vzz_1e21_V_per_m2": -0.54, "asymmetry": 0.34, "isotope": "17O", "quadrupole_coupling_size_MHz": 0.334, "highest_NQR_line_MHz": 0.098}, "O7": {"Vzz_1e21_V_per_m2": -0.45, "asymmetry": 0.57, "isotope": "17O", "quadrupole_coupling_size_MHz": 0.282, "highest_NQR_line_MHz": 0.08}, "O8": {"Vzz_1e21_V_per_m2": -0.41, "asymmetry": 0.86, "isotope": "17O", "quadrupole_coupling_size_MHz": 0.252, "highest_NQR_line_MHz": 0.068}, "O9": {"Vzz_1e21_V_per_m2": 0.36, "asymmetry": 0.68, "isotope": "17O", "quadrupole_coupling_size_MHz": 0.224, "highest_NQR_line_MHz": 0.062}, "O10": {"Vzz_1e21_V_per_m2": -0.22, "asymmetry": 0.4, "isotope": "17O", "quadrupole_coupling_size_MHz": 0.136, "highest_NQR_line_MHz": 0.04}}}, "structure": {"cell": {"a": 6.664, "b": 7.688, "c": 8.593, "alpha": 102.92, "beta": 97.37, "gamma": 106.8}, "sites": [["Li", "1a", 0, 0, 0], ["Pa", "1c", 0, 0.5, 0], ["Pa", "2i", 0.1989, 0.3963, 0.3948], ["Pa", "2i", 0.1993, 0.9013, 0.3948], ["Pa", "2i", 0.3925, 0.2953, 0.8028], ["Pa", "2i", 0.4004, 0.8034, 0.8032], ["O", "2i", 0.0496, 0.239, 0.8415], ["O", "2i", 0.0539, 0.7033, 0.8375], ["O", "2i", 0.1469, 0.1712, 0.5487], ["O", "2i", 0.1484, 0.6748, 0.5407], ["O", "2i", 0.2624, 0.6287, 0.2485], ["O", "2i", 0.2651, 0.1312, 0.2619], ["O", "2i", 0.3559, 0.5747, 0.9521], ["O", "2i", 0.3641, 0.0785, 0.9444], ["O", "2i", 0.441, 0.5198, 0.6493], ["O", "2i", 0.4451, 0.0253, 0.6464]], "relaxed_in": "r²SCAN", "starting_structure": "a guess, made by putting other elements into another crystal's structure, and relaxing or resizing it with learned potentials"}, "ground_state": {"method": "r²SCAN", "program": "dft", "energy_above_hull_meV_per_atom": 0, "magnetic_order": "ferromagnetic"}, "notes_on_the_results": {"notes": ["In 10²¹ V/m², Vzz comes out as +14.5 (asymmetry 0.34) at Pa1, +10.7 (asymmetry 0.39) at Pa2, +7.65 (asymmetry 0.32) at Pa3, +6.14 (asymmetry 0.67) at Pa4 and +9.38 (asymmetry 0.91) at Pa5. That isn't given as a value, since the f shell may be partly filled, and this calculation can't be relied on for which of its orbitals are filled.", "At O1, O2, O3, O4, O5, O6, O7, O8, O9 and O10, a coarser mesh of k-points may change the gradient by up to a quarter, or by 0.04 × 10²¹ V/m² where it is small.", "At Li the asymmetry comes out as 0.94, with Vzz towards a neighbouring O, and 7Li's coupling and highest NQR line as 0.021 and 0.012 MHz. Only Vzz is given as a value, and it shows only that the gradient is near zero, since in a metal so small a one may be mostly the k-mesh's noise.", "Where the asymmetry is near 1, Vzz's sign and axis say little.", "The remaining notes are on the crystal's structure and ground state.", "The ground state's moments on protactinium are the spins alone, without the orbital moments that spin–orbit coupling brings. The real moments on protactinium, and their order, may be quite different, or they may vanish.", "r²SCAN puts the filled 5f levels of protactinium too high and the empty ones too low, which can close a gap, and then makes its magnetic order unreliable. Such salts are usually insulators, so the real crystal may well have a gap.", "Spin–orbit coupling takes the ground state's density of states at the Fermi level from 0.37 to 0.67 per eV per atom. So large a change may come from a sharp peak, and is then unreliable.", "Spin–orbit coupling takes the ground state's largest spin moment from 0.56 to 0.37 μB."]}, "run_times": {"this_property": ["r²SCAN single point with electric field gradients, 2 runs (30 atoms, spin-polarised): 5.2 min (144 k-points) and 9.1 min (252 k-points) on 16 vCPUs (Intel Xeon)."]}}